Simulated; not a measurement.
{"formula": "HoPdBi", "space_group": "F-43m", "property": "dielectric response", "method": {"name": "r²SCAN perturbation theory, at 0 K", "program": "our DFT code", "known_error": "In our tests against measurements, in r²SCAN, electronic permittivities were typically 5% off (81 crystals), but no tested crystal had 4f in the core without being an oxide."}, "notes": ["HSE06, or a U, can also open a gap in a crystal that is really a metal, and an insulator's response then doesn't apply to it.", "The remaining notes are on the crystal's structure and ground state.", "Ho is calculated as trivalent, with its 4f electrons held in the core, so their moment and levels are left out. Its PAW file is pslibrary's, regenerated with an added f projector that was set by agreement with VASP.", "The ground state's values with spin–orbit coupling are our DFT code's without it, plus the changes that VASP finds in r²SCAN, since our DFT code can't add it with our PAW files that hold 4f electrons in the core."], "caution": "Some of these results are doubtful; see the notes after them.", "structure": {"cell": {"a": 6.65}, "sites": [["Ho", "4a", 0, 0, 0], ["Pd", "4c", 0.25, 0.25, 0.25], ["Bi", "4b", 0.5, 0.5, 0.5]], "relaxed_in": "r²SCAN", "starting_structure": "a calculated one from the Materials Project"}, "values": {"static_permittivity": null, "electronic_permittivity": null, "ionic_permittivity": null, "refractive_index": null, "principal_refractive_indices": null, "birefringence": null, "reflectance_below_the_gap": null, "electronic_polarisability_Å3_per_formula_unit": null, "static_permittivity_tensor": null, "electronic_permittivity_tensor": null, "born_charges_e": null, "infrared_active_frequencies_cm-1": null, "permittivity_that_each_adds": null, "other_optical_frequencies_cm-1": null, "highest_polar_longitudinal_frequency_cm-1": null}, "ground_state": {"method": "r²SCAN", "program": "our DFT code", "energy_above_hull_meV_per_atom": 0, "magnetic_order_without_4f_moments": "none"}, "notes_on_the_results": {"notes": ["No permittivity is given. In r²SCAN the crystal has no gap, so it screens a steady field completely.", "The crystal has no gap in r²SCAN, and a separate run found one of 0.14 eV in HSE06. Spin–orbit coupling, which is left out, may narrow or close this gap. In our tests on 266 insulators with bismuth, it took 0.45 eV off the gap in the median, and up to 1.7.", "The remaining notes are on the crystal's structure and ground state.", "The ground state's bands, in r²SCAN, touch or overlap only slightly, and that functional can close a real gap."]}}